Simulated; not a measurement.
{"formula": "Mg2Ir3Zn3", "space_group": "Amm2", "property": "electric field gradients and quadrupole couplings", "method": {"name": "r²SCAN", "program": "dft", "known_error": "These runs use's own PAW data, which differ from the ground state's."}, "notes": ["The gradients are for atoms at rest. Vzz is the tensor's principal value of largest size. A coupling is the size of eQVzz/h, for the isotope's tabulated quadrupole moment Q (Stone, IAEA, INDC(NDS)-0833, 2021). A site's number counts its element's sites in the structure's order.", "Spin–orbit coupling is left out, which can move the gradients at and beside Ir. In our tests it moved some heavy elements' by next to nothing, and Bi's in Bi₂Se₃ by over half."], "caution": "Some of these results are doubtful; see the notes after them.", "values": {"sites": {"Mg": {"Vzz_1e21_V_per_m2": -2.59, "asymmetry": 0.4, "isotope": "25Mg", "quadrupole_coupling_size_MHz": 12.5, "highest_NQR_line_MHz": 3.63}, "Ir1": {"Vzz_1e21_V_per_m2": -40.8, "asymmetry": 0.08, "Vzz_axis": "along a (towards a neighbouring Ir)", "isotope": "191Ir", "quadrupole_coupling_size_MHz": 805, "highest_NQR_line_MHz": 403}, "Ir2": {"Vzz_1e21_V_per_m2": -39.4, "asymmetry": 0.15, "Vzz_axis": "along a (towards a neighbouring Ir)", "isotope": "191Ir", "quadrupole_coupling_size_MHz": 778, "highest_NQR_line_MHz": 390}, "Zn1": {"Vzz_1e21_V_per_m2": -7.41, "asymmetry": 0.39, "isotope": "67Zn", "quadrupole_coupling_size_MHz": 21.8, "highest_NQR_line_MHz": 6.37}, "Zn2": {"Vzz_1e21_V_per_m2": 3.1, "asymmetry": 0.22, "isotope": "67Zn", "quadrupole_coupling_size_MHz": 9.13, "highest_NQR_line_MHz": 2.71}}}, "structure": {"cell": {"a": 2.867, "b": 11.842, "c": 7.002}, "sites": [["Mg", "4d", 0, 0.1241, 0], ["Ir", "2b", 0.5, 0, 0.2574], ["Ir", "4e", 0.5, 0.1833, 0.6826], ["Zn", "2a", 0, 0, 0.6211], ["Zn", "4d", 0, 0.1684, 0.3715]], "relaxed_in": "r²SCAN", "starting_structure": "a calculated one from the Alexandria database"}, "ground_state": {"method": "r²SCAN", "program": "dft", "energy_above_hull_meV_per_atom": 52, "magnetic_order": "none"}, "notes_on_the_results": {"notes": ["By Löwdin's projections in the DFT code, Ir1's d orbitals hold 8.63 electrons, and dxy + dx²−y² − (dxz + dyz)/2 − dz² is +0.17, with z along the axis of Vzz; Ir2's d orbitals hold 8.60 electrons, and dxy + dx²−y² − (dxz + dyz)/2 − dz² is +0.20, with z along the axis of Vzz. These counts move charge from anions to cations, so they compare only between sites with like neighbours, and to about 0.03 electron. A positive imbalance makes Vzz more positive, but uneven p orbitals, which aren't counted, often outweigh it.", "The gradient at Ir1 and Ir2 is less sure than the known error says.", "At Mg, Zn1 and Zn2, a coarser mesh of k-points may change the gradient by up to a quarter, or by 0.04 × 10²¹ V/m² where it is small."]}, "run_times": {"this_property": ["r²SCAN single point with electric field gradients (8 atoms, 3,360 k-points): 98 s on 4 vCPUs (Intel Xeon).", "r²SCAN single point with electric field gradients on a coarser k-mesh as a check (8 atoms, 1,536 k-points): 36 s on 4 vCPUs (Intel Xeon).", "r²SCAN single point (8 atoms, 720 k-points): 45 s on 4 vCPUs (AMD EPYC).", "Together these used 12 vCPU-minutes."]}}